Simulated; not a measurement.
{"formula": "AgAuF7", "space_group": "Pnma", "property": "relaxed structure and formation energy", "method": {"name": "r²SCAN", "program": "our DFT code", "known_error": "On oxides and halides in our tests, it missed measured formation enthalpies by 0.07 eV per atom and volumes by 1% on average. Its competing phases and elements may have used any of our builds. Put on one zero, their energies agreed within 0.13 meV per atom in nine of ten, but about one magnetic run in fifty ended in another state."}, "notes": ["A learned potential took the relaxation's first steps, and DFT finished it. No distortion of lower symmetry was looked for, except any that an order of spins or orbitals brings, so the crystal may be unstable against one.", "The values with spin–orbit coupling rest on a further run, with no atom moved and the spins started along c. All the others leave it out. In our tests on six compounds, our DFT code and VASP differed by 0.01 eV per atom on average in the coupling's effect on the formation energy.", "The hull is built from a list of measured and predicted phases of these elements, in the same method. Most of those were relaxed by a learned potential and then loosely by DFT, which in a few left the potential's cell as it was.", "In our tests the cohesive energies of 22 transition metals missed by 0.4 eV per atom on average, and a compound carries its elements' errors in proportion.", "A label such as F1 counts that element's sites, in the structure's order.", "The formation energy is relative to fcc Ag, fcc Au and F₂ molecules.", "Our list of phases has no other structure of this formula, so none was compared.", "r²SCAN can choose the wrong magnetic order, or give one to a crystal that really has none."], "caution": "Some of these results are doubtful; see the notes after them.", "values": {"formation_energy_eV_per_atom": -1.146, "energy_above_hull_meV_per_atom": 0, "cohesive_energy_eV_per_atom": 2.53, "band_gap_eV": 0.95, "gap_is_direct": false, "least_direct_gap_eV": 0.98, "density_g_per_cm3": 5.21, "volume_Å3_per_atom": 15.5, "magnetic_order": "antiferromagnetic", "kind_of_order_is_decided_in_this_method": true, "net_moment_μB_per_formula_unit": 0.0, "formation_energy_with_spin_orbit_eV_per_atom": -1.177, "band_gap_with_spin_orbit_eV": 0.91, "dimensions_of_bonding": 3, "is_polar": false, "nearest_neighbours_Å": {"Au–F": 1.89, "Ag–F": 2.02}, "neighbours": {"Ag": "7 F (2 at 2.02 and 5 at 2.33 to 2.41 Å, the nearest two 175° apart) [AgF₇ pentagonal bipyramid]", "Au": "6 F (1 at 1.89, 4 at 1.92 and 1 at 1.94 Å) [AuF₆ octahedron, angles 85 to 94°]", "F1, F4 and F5": "1 Au at 1.92 to 1.94 Å and 1 Ag at 2.33 to 2.41 Å (Au–F–Ag 105 to 145°)", "F2": "1 Au at 1.89 Å", "F3": "2 Ag at 2.02 Å (145° apart)"}, "shortest_distances_of_other_pairs_Å": {"Ag–Au": 3.44, "Ag–Ag": 3.85}, "lowest_mixture_of_other_formulas": [{"formula": "AgAu2F12", "space_group": "P-1", "share_of_atoms": 0.556, "formation_energy_eV_per_atom": -1.081, "structure_is_by_analogy": true}, {"formula": "Ag3AuF12", "space_group": "P-1", "share_of_atoms": 0.296, "formation_energy_eV_per_atom": -1.192, "structure_is_by_analogy": true}, {"formula": "AgAuF6", "space_group": "R-3", "share_of_atoms": 0.148, "formation_energy_eV_per_atom": -1.197, "structure_is_from": "Alexandria"}], "energy_above_that_mixture_meV_per_atom": -15}, "structure": {"cell": {"a": 7.697, "b": 7.164, "c": 10.118}, "sites": [["Ag", "4c", 0.136, 0.25, 0.2417], ["Au", "4c", 0.3078, 0.25, 0.556], ["F", "4c", 0.0371, 0.25, 0.0236], ["F", "4c", 0.0845, 0.25, 0.6331], ["F", "4c", 0.3895, 0.25, 0.1892], ["F", "8d", 0.1179, 0.5648, 0.1804], ["F", "8d", 0.2322, 0.0691, 0.4286]], "relaxed_in": "r²SCAN", "before_relaxation": {"source": "a calculated one from the Materials Project", "space_group": "Pnma", "cell": {"a": 7.748, "b": 7.097, "c": 10.095}, "sites": [["Ag", "4c", 0.1329, 0.25, 0.2423], ["Au", "4c", 0.305, 0.25, 0.5563], ["F", "4c", 0.0333, 0.25, 0.0246], ["F", "4c", 0.0826, 0.25, 0.6356], ["F", "4c", 0.3859, 0.25, 0.1967], ["F", "8d", 0.1183, 0.5622, 0.1811], ["F", "8d", 0.2268, 0.0662, 0.4287]]}}, "notes_on_the_results": {"notes": ["Through its 7 F, Ag shares an edge with 1 Au, and corners with 2 Ag and 3 Au. Through its 6 F, Au shares an edge with 1 Ag, and corners with 3 Ag.", "The relaxed crystal is itself among the listed phases, one from the Materials Project, and the Materials Project or the COD lists a sample in its space group.", "The band gap is indirect, from the zone-boundary point k = (0.5, 0, 0.5) to the zone-boundary point k = (0.5, 0.5, 0.5). The least direct gap lies at a point near k = (0.5, 0.3, 0.13). Here k is in the reciprocal axes of the conventional cell.", "Without a U, the gap in r²SCAN of a compound with moments on an open d shell can be several times too narrow."]}, "run_times": {"relaxation_and_ground_state": ["The learned potential PET-MAD, first guess at the structure, which DFT may not use (36 atoms): 20 s on 4 vCPUs (AMD EPYC).", "Our DFT code, r²SCAN single point, 17 runs: from 13 s (36 atoms, 36 k-points, spin-polarised, light settings) to 74 s (36 atoms, 160 k-points, spin-polarised) on 16 vCPUs (AMD EPYC), summing to 7.5 min.", "Our DFT code, r²SCAN single point, 2 runs (36 atoms, light settings): 17 s (36 k-points) and 19 s (32 k-points) on 4 vCPUs (AMD EPYC).", "Our DFT code, r²SCAN relaxation, 6 runs (36 atoms): from 16 s (72 k-points, 2 steps) to 62 s (72 k-points, spin-polarised, 8 steps) on 16 vCPUs (AMD EPYC), summing to 3.2 min.", "Our DFT code, r²SCAN single point with band energies, 3 runs (36 atoms, spin-polarised): from 25 s (24 k-points, bands at 16 k-points) to 73 s (72 k-points, bands at 98 k-points) on 16 vCPUs (AMD EPYC), summing to 2.7 min.", "Our DFT code, r²SCAN+SOC single point with band energies (36 atoms, 24 k-points, bands at 16 k-points): 6.9 min on 16 vCPUs (AMD EPYC).", "Together these used 5.5 vCPU-hours."]}}